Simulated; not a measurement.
{"step": "CH3NC(CH3)NC* → CH2NC(CH3)NC* + H*", "face": "Ni(111)", "about": "Part of a network of reactions for the thermal atomic layer deposition of Ni on itself. The slab was cut from the crystal at rev-vdW-DF2's lattice (a = 3.497 Å), and is 6.1 Å thick, with its lowest 50% of atoms held. It's a magnet in rev-vdW-DF2, with up to 0.7 μB on an atom, and the learned potentials that proposed its structures take no spin. In rev-vdW-DF2's tests of this slab with Cl, CO and an adatom, a finer k-mesh than the energies' moved an energy of adsorption by up to 0.01 eV (0.8%), a wider cell (where the site was the same) by 0.007 eV (0.4%), and more held layers by 0.01 eV (0.6%), where the percentages are of those energies' mean size. r²SCAN+rVV10 makes the clean slab a stronger magnet than rev-vdW-DF2 does (0.81 μB an atom against 0.65), and can stand apart on it: counted from CH₄ and H₂, it puts a C atom 0.48 eV higher, against at most 0.13 on the pure metals without spin.", "method": "Plane-wave PAW DFT in our DFT code. rev-vdW-DF2 made the structures and vibrations, from starts that learned potentials proposed, and r²SCAN+rVV10, optB88-vdW and RPBE are single points on those structures. optB88-vdW is close kin to rev-vdW-DF2, so their agreement shows little, and RPBE has no dispersion, so it binds large fragments too weakly. A star marks what is adsorbed. Each fragment is alone in its cell on a clean face, where a film that grows is crowded and rough. Energies are electronic, with no zero-point energy unless they say so. The slab is Ni64, with its lowest 32 atoms held, in a cell of 0.85 nm² by 25 Å, with a dipole correction. Its k-mesh is 2×2 shifted for structures and 3×3 shifted for energies, which are extrapolated from a Gaussian smearing of 0.2 eV. Each energy had a search for lower electronic states. rev-vdW-DF2's also tested for a magnet, and the other methods have spin only where it found one. Wavenumbers are with the slab held still, so by the reduced mass the stretch of a bond to one of its atoms is too low, by up to about half where that atom is much the lighter. Reactants and products are each at their lowest found, and apart, from runs that aren't among those timed here. Atoms count as bonded within 1.22 times the sum of their covalent radii plus 0.1 Å, and hollows of different stacking aren't told apart.", "search": "The learned potential PET-MAD began 18 scans and 40 guesses with the bonds half made, and refined the lowest, which it also tried at 24 other places. Another learned potential climbed from 32 copies of the lowest tops. DFT tried 3 of the lowest paths, and a lower one may exist. Moves between sites and conformers are taken to be faster than the step. One calculator jumped between all these structures, which is the likely cause of any warning on its trajectory's energy.", "known_errors": ["Against 15 barriers of small molecules on Ru, Rh, Ir and NiAl, derived from measurements (three are those of functionals that match molecular beams, one of them RPBE), the mean absolute error was 0.41 eV (46% of the mean size) in rev-vdW-DF2, 0.50 (55%) in r²SCAN+rVV10, 0.35 (39%) in optB88-vdW and 0.16 (18%) in RPBE. On average rev-vdW-DF2 put the 7 from the gas 0.56 eV (77%) too low, the 5 splittings on the surface 0.29 eV (31%) too low and the 3 recombinations 0.28 eV (22%) too high. In rev-vdW-DF2, 29 differences between them of over 0.2 eV (0.87 on average) were 58% off, and 86% had the right sign. So rev-vdW-DF2 missed our pass mark (0.2 eV and 25%, with differences under 50% off and 85% right in sign). RPBE met it. Trends between faces are barely tested. No measured case had a halogen, a precursor or a large ligand, or was on Mo or a silicide.", "A random 162 steps were searched again on PET-MAD alone, about three times as hard and from another seed. In rev-vdW-DF2 its top was over 0.1 eV lower (about 14% of a typical barrier) in 24, and that much higher in 11. Only 10 of the lower ones were converged saddles that lead to the products, and those were at most 0.5 eV lower.", "As a test of the program alone, VASP made r²SCAN+rVV10 single points on the same structures for 1099 steps of smaller fragments without spin. Its barriers differed from our DFT code's by a mean 0.004 eV (0.6% of their mean size), and by at most 0.03."], "outcome": "The top is a saddle that was converged on DFT's forces, with a negative curvature along its mode. DFT relaxations from its two sides gave the structures before and after it. Those could stop at 0.05 eV/Å, so either may be a shelf and no true minimum.", "top_above_the_reactants_eV": {"rev-vdW-DF2": 0.78, "r²SCAN+rVV10": 0.83, "optB88-vdW": 0.89, "RPBE": 1.03, "range": "0.25 eV, 28% of their mean size (0.11 eV without RPBE)"}, "reaction_energy_eV": {"rev-vdW-DF2": 0.06, "r²SCAN+rVV10": 0.16, "optB88-vdW": 0.13, "RPBE": 0.33, "range": "0.27 eV, 159% of their mean size (0.10 eV without RPBE)", "signs": "agree"}, "rates": {"about": "By transition-state theory, at kT/h over the highest in free energy of the top and the two sides, with no tunnelling, diffusion or count of equivalent paths. Where two fragments meet, a constant is per site, and is to be multiplied by both coverages. The adsorbate's atoms vibrate harmonically on a rigid slab, with imaginary modes and those under 50 cm⁻¹ raised to that, which understates the entropy of what is loosely bound.", "°C": [200, 300, 400], "forward": {"rev-vdW-DF2_zero_point_change_to_the_top_eV": -0.19, "rev-vdW-DF2_prefactor_over_the_top_at_300_°C_per_s": "1.4e+12", "log10_rate_constant_per_s": {"rev-vdW-DF2": [5.8, 6.9, 7.8], "r²SCAN+rVV10": [5.2, 6.5, 7.4], "optB88-vdW": [4.6, 6.0, 6.9], "RPBE": [3.2, 4.8, 5.9], "range": [2.6, 2.1, 1.9], "range_without_RPBE": [1.2, 0.9, 0.9]}}, "backward": {"rev-vdW-DF2_zero_point_change_to_the_top_eV": -0.03, "rev-vdW-DF2_prefactor_over_the_top_at_300_°C_per_s": "8.1e+12", "log10_rate_constant_per_s": {"rev-vdW-DF2": [5.4, 6.8, 7.7], "r²SCAN+rVV10": [6.0, 7.3, 8.2], "optB88-vdW": [5.1, 6.5, 7.5], "RPBE": [5.8, 7.1, 8.0], "range": [0.9, 0.8, 0.7], "range_without_RPBE": [0.9, 0.8, 0.7]}}}, "in_rev-vdW-DF2": {"apart": {"CH3NC(CH3)NC*": "C to 3 Ni; N to 1 Ni", "CH2NC(CH3)NC*": "C to 3 Ni; N to 1 Ni; C to 1 Ni", "H*": "H to 3 Ni"}, "along_the_path": {"before": {"eV_against_the_top_on_the_structures_mesh": -0.78, "parting_C9–H10_Å": 1.1, "bonded": "C to 3 Ni; N to 1 Ni"}, "top": {"eV_against_the_top_on_the_structures_mesh": 0.0, "parting_C9–H10_Å": 1.54, "bonded": "C to 3 Ni; N to 1 Ni; C to 1 Ni; H to 1 Ni"}, "after": {"eV_against_the_top_on_the_structures_mesh": -0.72, "parting_C9–H10_Å": 3.52, "bonded": "C to 3 Ni; N to 1 Ni; C to 1 Ni; H to 3 Ni"}}, "at_the_top": {"bonds_to_the_slab_Å": {"C1–Ni(s)": [1.87, 1.89, 1.92], "N8–Ni(s)": [1.89], "C9–Ni(s)": [2.17], "H10–Ni(s)": [1.58]}, "own_bonds_Å": {"C1–N2": 1.29, "N2–C3": 1.35, "C3–C4": 1.5, "C3–N8": 1.34, "N8–C9": 1.42}, "bader_charge_e": -0.64, "bader_charges_e": {"C1": 0.24, "N2": -1.21, "C3": 1.02, "C4": 0.03, "N8": -1.09, "C9": 0.23}, "work_function_eV": {"clean": 5.33, "with_it": 4.26}, "d_band_centre_of_the_bonded_atoms_when_clean_eV": -1.46, "moment_of_the_cell_μB": {"clean": 41.45, "with_it": 39.43}, "largest_move_of_a_slab_atom_Å": 0.2, "wavenumbers_cm-1": "986i 67 126 146 156 200 261 276 298 393 403 429 510 549 598 613 637 844 979 1004 1027 1106 1135 1296 1340 1360 1388 1431 1436 1450 1582 2914 2939 2994 3002 3062", "structure_Å": "C1 0.00 0.00 1.26; N2 -0.16 -0.44 2.47; C3 -0.48 -1.70 2.82; C4 -0.89 -1.94 4.24; H5 -1.99 -2.05 4.30; H6 -0.44 -2.85 4.65; H7 -0.60 -1.07 4.85; N8 -0.43 -2.70 1.93; C9 -1.01 -3.98 2.17; H10 -2.22 -4.17 1.23; H11 -1.74 -4.02 2.99; H12 -0.29 -4.80 2.26; Ni(s) -1.27 -0.48 -0.04; Ni(s) 1.31 -0.49 0.02; Ni(s) 0.03 1.60 0.19; Ni(s) 0.03 -2.60 0.10; Ni(s) -1.21 -4.75 0.16"}}, "run_times": ["a search for a fragment's poses with the learned potential PET-MAD (76 atoms): 743 s on 16 vCPUs (AMD EPYC).", "a search for a step's saddles with the learned potential PET-MAD (76 atoms): 495 s on 16 vCPUs (AMD EPYC).", "rev-vdW-DF2 search for a saddle and its ends in our DFT code, with the learned potential PET-MAD choosing the steps (76 atoms): 1,837 s on 16 vCPUs (AMD EPYC).", "rev-vdW-DF2 relaxation of a slab in our DFT code (64 atoms): 78 s on 16 vCPUs (AMD EPYC).", "rev-vdW-DF2 single point on a slab in our DFT code, with a search for lower electronic states, 3 runs (64 to 76 atoms): 123 to 237 s each on 16 vCPUs (AMD EPYC).", "r²SCAN+rVV10 single point on a slab in our DFT code, with a search for lower electronic states, 2 runs (64 to 76 atoms): 447 to 859 s each on 16 vCPUs (AMD EPYC).", "optB88-vdW single point on a slab in our DFT code, with a search for lower electronic states, 2 runs (64 to 76 atoms): 283 to 463 s each on 16 vCPUs (Intel Xeon).", "RPBE single point on a slab in our DFT code, with a search for lower electronic states, 2 runs (64 to 76 atoms): 187 to 221 s each on 16 vCPUs (AMD EPYC, Intel Xeon).", "searches for saddles and their ends with a learned potential, and not DFT (76 atoms): 18 s on one shared H100.", "rev-vdW-DF2 force constants of an adsorbate by finite differences in our DFT code, 2 runs (76 atoms): 1,662 to 3,764 s each on 16 vCPUs (Intel Xeon)."]}